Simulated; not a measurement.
{"formula": "CuMn3(PO4)4", "space_group": "Pm", "property": "surface energy and work function", "of": {"face": "(0 0 1)", "terminations": ["O, with P at 1.50 Å and O at 1.75 Å beneath it as cut", "O, with P at 1.51 Å and O at 1.67 Å beneath it as cut"]}, "method": {"name": "r²SCAN on a slab", "program": "dft", "known_error": "In our r²SCAN tests on four faces of Fe and Ni, work functions were 0.25 to 1.0 eV too low, and Fe's mean surface energy matched measurement; other magnets' are untested."}, "notes": ["The slab was started in the crystal's magnetic order, and no other was tried at the face.", "The surface stress is rough: in our test on one face of a metal, it went from 0.8 to 1.9 N/m with the mesh and the thickness.", "The moments are sizes, for each element's outermost atoms, however deep those lie. Each is within a sphere whose radius is about 0.4 of its atom's shortest bond, so a change in that bond at the face changes the value by that alone.", "The cut isn't flat, but goes round some atoms.", "The cut breaks 7.3 Mn–O (1.85 to 1.87 Å) bonds per nm², for the two new faces together.", "The slab's two sides differ, so its energy and stress are their means, and any pair of numbers is in the order of the terminations.", "The slab's atoms weren't shaken in DFT, so any distortion that orders the orbitals at the face may have been missed. In our tests with a U on six faces whose ions have a choice of orbitals, shaking lowered two surface energies, by 12 and 23%.", "The slab is bare and stoichiometric. A learned potential (PET-OMat) chose its cut and starting positions, from which r²SCAN relaxed it, with its middle held. A reconstruction may have been missed, and no other thickness was tried.", "The remaining notes are on the crystal's structure and ground state.", "r²SCAN binds monovalent Cu in oxides too weakly against divalent Cu and the metal, by about 0.1 eV for each Cu atom in our test against measurement. So it makes Cu₂O unstable against CuO and Cu, though the real one is stable.", "Without a U, r²SCAN can turn an insulating oxide or halide with moments into a metal.", "r²SCAN can give a metal moments that are too large, or that the real one lacks, and can choose the wrong order."], "caution": "Some of these results are doubtful; see the notes after them.", "values": {"mean_surface_energy_J_per_m2": 1.22, "work_function_eV": [9.19, 8.31], "mean_tensile_surface_stress_averaged_over_directions_N_per_m": 1.2, "outer_atoms_move_out_from_slab_middle_A": [{"O": 0.08}, {"O": 0.09}], "moment_within_spheres_of_topmost_atoms_μB": [{"Mn": 3.4, "Cu": 0.77}, {"Mn": 3.28, "Cu": 0.71}], "their_moment_within_spheres_in_the_crystal_μB": [{"Mn": 3.15, "Cu": 0.77}, {"Mn": 2.88, "Cu": 0.77}]}, "structure": {"cell": {"a": 4.747, "b": 5.811, "c": 9.604, "beta": 90.53}, "sites": [["Cu", "1a", -0.0057, 0, 0.011], ["Mn", "1a", 0.342, 0, 0.5073], ["Mn", "1b", 0.4745, 0.5, 0.0668], ["Mn", "1b", 0.8356, 0.5, 0.5697], ["P", "1a", 0.5095, 0, 0.1968], ["P", "1a", 0.8096, 0, 0.6969], ["P", "1b", 0.3026, 0.5, 0.3807], ["P", "1b", 1.0288, 0.5, 0.886], ["O", "1a", 0.1255, 0, 0.6677], ["O", "1a", 0.1928, 0, 0.18], ["O", "1a", 0.5772, 0, 0.3543], ["O", "1a", 0.7592, 0, 0.8509], ["O", "1b", 0.0684, 0.5, 0.7281], ["O", "1b", 0.2454, 0.5, 0.2242], ["O", "1b", 0.6204, 0.5, 0.4067], ["O", "1b", 0.7134, 0.5, 0.9134], ["O", "2c", 0.1912, 0.2983, 0.9568], ["O", "2c", 0.1549, 0.2944, 0.4537], ["O", "2c", 0.6543, 0.2116, 0.1271], ["O", "2c", 0.6569, 0.2051, 0.6216]], "relaxed_in": "r²SCAN", "starting_structure": "a calculated one from the Materials Project", "slab": {"atoms": 48, "thickness_A": 19.2, "surface_cell": {"a": 4.75, "b": 5.81, "gamma": 90.0}}}, "ground_state": {"method": "r²SCAN", "program": "dft", "energy_above_hull_meV_per_atom": 36, "magnetic_order": "antiferromagnetic", "kind_of_order_is_decided_in_this_method": false}, "notes_on_the_results": {"notes": ["The work function lies outside the usual range, so it may be wrong.", "In r²SCAN+U (U = 1.7 eV on Mn) the crystal is a metal. Here it's relaxed and cut without the U, which our slabs keep only for closed shells, or for magnets with a clear gap. The slab's d or f electrons may still have settled in other orbitals than the crystal's, which isn't checked directly.", "Another cut of this face gives 1.13 J/m², as the mean of its two sides.", "The remaining notes are on the crystal's structure and ground state.", "The magnetic order is undecided, since the lowest states are too close to rank with confidence."]}, "run_times": {"this_property": ["The learned potential PET-OMat, first guess at the structure, which DFT may not use (48 atoms): 16 s on 4 vCPUs (AMD EPYC).", "The learned potential PET-OMat, screening and relaxations of candidate slabs, 5 runs: from 8 s (at most 96 atoms) to 9.0 min (at most 96 atoms, 1 face) on 16 vCPUs, summing to 28 min.", "r²SCAN relaxation in a fixed cell, 4 runs (spin-polarised, cell with vacuum): from 6.6 min (48 atoms, 56 k-points, 7 steps) to 32 min (144 atoms, 16 k-points, 8 steps) on 16 vCPUs (Intel Xeon), summing to 66 min.", "r²SCAN single point, 6 runs (spin-polarised): from 3.6 min (48 atoms, 120 k-points, cell with vacuum) to 9.7 min (48 atoms, 504 k-points) on 16 vCPUs (Intel Xeon), summing to 46 min.", "r²SCAN single point (144 atoms, 36 k-points, spin-polarised, cell with vacuum): 16 min on 32 vCPUs (Intel Xeon).", "Together these used 46 vCPU-hours.", "These runs were for 4 cuts of its faces together."]}}